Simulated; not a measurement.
{"formula": "LiGaF4", "space_group": "Cmmm", "property": "band gap", "method": {"name": "HSE06, without phonons or spin–orbit coupling, but for the values that name the coupling", "program": "dft"}, "structure": {"cell": {"a": 6.279, "b": 6.667, "c": 2.981}, "sites": [["Li", "2a", 0, 0, 0], ["Ga", "2c", 0.5, 0, 0.5], ["F", "4h", 0.2085, 0, 0.5], ["F", "4i", 0, 0.3125, 0]], "relaxed_in": "r²SCAN", "starting_structure": "a calculated one, made by putting other elements into a structure from the Materials Project or the Crystallography Open Database and relaxing it with the learned potential PET-OMat"}, "values": {"band_gap_eV": 8.16, "gap_type": "direct", "valence_top_at": "Γ", "conduction_bottom_at": "Γ", "least_direct_gap_eV": 8.16, "band_gap_with_spin_orbit_eV": 8.16}, "ground_state": {"method": "r²SCAN", "program": "dft", "energy_above_hull_meV_per_atom": 8, "band_gap_eV": 6.62, "magnetic_order": "none"}, "notes_on_the_results": {"notes": ["Spin–orbit coupling doesn't change the gap in r²SCAN on this structure, and so is taken not to change HSE06's.", "The remaining notes are on the crystal's structure and ground state.", "The crystal lies 8 meV per atom above another structure of this formula, one built by analogy with a form of LiCuF₄, in space group P2_1/c."], "on_the_method": {"known_error": "In our tests on 19 halides to which it gave over 6 eV, HSE06 was 2 eV narrower than the measured gap on average."}}, "run_times": {"this_property": ["HSE06 single point with band energies (6 atoms, 105 k-points, bands at 5 k-points): 7 s on 16 vCPUs (AMD EPYC).", "r²SCAN+SOC single point with band energies (6 atoms, 144 k-points, with a search for the band edges over many further k-points): 6 s on 16 vCPUs (Intel Xeon).", "Together these used 3.5 vCPU-minutes.", "Of these, the runs added for a study of the band edges with spin–orbit coupling (methods run: r²SCAN+SOC) used 96 vCPU-seconds.", "A calculation may also rest on runs that weren't added for it."]}}